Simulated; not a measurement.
{"title": "First ligand exchange, on AlN(10-10), with one OH on each top Al and one H on each top N: InMe₃ binds at O–H and loses Me as CH₄", "sort": "first ligand exchange", "process": "Steps of this sort occur in a precursor's half-cycle of atomic layer deposition. These molecules and this surface are one of many combinations that were calculated for comparison, and need not be a working process.", "equation": "O–H* + InMe₃ → O–InMe₂* + CH₄", "notation": "A star marks what is bound to the surface. Me is methyl.", "surface": "AlN(10-10), with one OH on each top Al and one H on each top N", "molecules": ["InMe₃, trimethylindium (TMIn)", "CH₄, methane"], "series": [{"series": "on several surfaces: InMe₃ binds at X–H and loses Me as CH₄", "what_changes": "the surface", "here": "AlN(10-10), with one OH on each top Al and one H on each top N"}, {"series": "on AlN(10-10), with one OH on each top Al and one H on each top N: MMe₃ binds at O–H and loses Me as CH₄", "what_changes": "the central atom M", "here": "In"}], "method": {"slab": "The slab was cut from the bulk crystal, with 4 bilayers and the same ending on its back. That and the lowest 2 bilayers are held. The best arrangements from annealing with the learned potential PET-MAD-S were at most 0.01 eV lower in DFT. The cell has r²SCAN+rVV10's own lattice constants. For this record DFT relaxed all but the 66 held atoms of the slab's 132 (Al₄₈N₄₈H₂₄O₁₂), in a periodic cell of 10.56 by 9.95 Å at 118° (0.93 nm²) that is 30 Å high.", "dft": "Plane-wave PAW DFT in our DFT code, with a cutoff of 540 eV (around which the plane waves fade out), the Γ point alone, Gaussian smearing of 0.01 eV and a dipole correction. Each gas is one molecule in a box, at the same cutoff. Structures were converged on r²SCAN+rVV10's own forces, to 0.03 eV/Å unless a doubt says otherwise, by our optimiser, in which a learned potential only chooses the next point. Each energy is then a single point with a search for lower electronic states, magnetic ones included. The values in HSE06-D3(BJ), rev-vdW-DF2, RPBE and ωB97M-V are such single points on r²SCAN+rVV10's structures, and not those methods' own minima or saddles. RPBE has no dispersion term, so can put a state that dispersion binds, as it does a large adsorbed molecule, far too high.", "search": "Paths were searched with the potential PET-MAD (PET-MAD-S 1.6, learned from r²SCAN without spin), with D3(BJ) added. From 8 choices of reacting atoms it relaxed 221 poses with the bonds half made, tried to climb from 32 of them to saddles, and drove the bonds from 20 other starts, and found 41 paths, repeats included. The choices were of these sorts: at an OH bonded to one Al, with that group's own hydrogen; at an OH bonded to one Al, with the proton of a neighbour, an OH bonded to one Al; at an OH bonded to one Al, with that group's own hydrogen, from a start that also touches an OH bonded to one Al. A second learned potential made 174 further searches for saddles and relaxed 200 poses of the adsorbed gas. The path that is given began as the second potential's proposal. 9 of the lowest paths were then tried in DFT. The record gives one that runs downhill from the gas if there is one, and otherwise the lowest, preferring those without side reactions. Each saddle has a negative curvature in DFT, and was followed down on both sides. A lower path, or another reaction altogether, may exist. Any barrier between the gas and the path's start wasn't searched for in DFT.", "zero_point_terms": "They are harmonic, from the vibrations of 19 atoms at and around the reacting bonds, with all the others held. Each is for r²SCAN+rVV10's own states, and needn't suit a method whose value is between others.", "warnings": "The optimiser's points go through the program's interface for dynamics, which can warn of a trajectory's energy whenever the search jumps to an unrelated structure. A real change of electronic state at a given structure shows against its single point, and is then listed as a doubt."}, "known_errors": ["This sort of step missed our check against measurements. Against 4 measured apparent activation energies, of silanes with silica's OH and of water with Al–CH₃, with zero-point terms added, r²SCAN+rVV10 was off by 0.27 eV on average (31% of their mean size), and too low in 2. On the same structures the error was 0.26 eV (30%) in HSE06-D3(BJ), 0.28 eV (33%) in rev-vdW-DF2, 0.48 eV (56%) in RPBE. Of 5 differences over 0.3 eV between those cases, r²SCAN+rVV10 had the right sign in 3, and was off by 0.45 eV (55%) on average. One reference was measured in supercritical CO₂, and one is our slope through two measured rates. No barrier of a metal precursor, or on a nitride, was checked. As a rough test of energies, one molecule's ligand exchanges in r²SCAN+rVV10 released this share of a whole cycle's measured heat, which includes the film's condensation: 72% for Al₂O₃.", "In 97 random steps of this kind, searched with one potential, a second search with twice the tries found a path more than 0.1 eV lower, or one with no barrier, in 16, where barriers averaged 0.9 eV. Three slower ones hadn't ended, and neither search can find a mechanism that wasn't among its routes.", "On our structures, mostly of non-metals, VASP's single points repeated 133 of r²SCAN+rVV10's barriers to 0.008 eV on average (1% of their mean size), and 159 reaction energies to 0.012 eV (1%). A finer k-mesh moved such values by under 0.01 eV on average (under 1%), and by 0.17 eV at most.", "Energies are electronic ones, extrapolated to no smearing, with no zero-point, thermal or entropy terms and no spin–orbit coupling. They hold for this slab and coverage, and the slab's size wasn't varied for this case."], "reacting_bonds": {"site_and_mechanism": "at an OH bonded to one Al, with the proton of a neighbour, an OH bonded to one Al", "bonds_to_form": ["H102–C134", "In133–O97"], "bonds_to_break": ["O101–H102", "In133–C134"], "pairs_that_the_search_drew_together": ["H98–O101"], "bonds_free_to_break_or_stay": ["O97–H98"]}, "outcome": "One saddle was found on the path.", "values": [{"quantity": "barrier", "definition": "The energy of the saddle less that of the adsorbed complex. The path itself starts 0.10 eV above the latter, and no barrier between those two was calculated.", "eV": {"r²SCAN+rVV10": 0.59, "HSE06-D3(BJ)": 0.67, "rev-vdW-DF2": 0.59, "RPBE": 0.64, "ωB97M-V": 0.74}, "agreement": "The slab's 4 methods with dispersion span 0.15 eV, or 25% of r²SCAN+rVV10's value.", "zero_point_term_to_add_eV": {"r²SCAN+rVV10": -0.12}}, {"quantity": "saddle's energy from the gas", "definition": "The energy of the saddle less that of the reactants apart. It's negative where the saddle lies below the gas's level.", "eV": {"r²SCAN+rVV10": -0.42, "HSE06-D3(BJ)": -0.37, "rev-vdW-DF2": -0.19, "RPBE": 0.78, "ωB97M-V": -0.24}, "agreement": "The slab's 4 methods with dispersion agree on the sign, and span 0.23 eV, or 55% of r²SCAN+rVV10's value. RPBE, without dispersion, has the opposite sign to r²SCAN+rVV10.", "zero_point_term_to_add_eV": {"r²SCAN+rVV10": -0.05}}, {"quantity": "reverse barrier", "definition": "The energy of the saddle less that of the path's end.", "eV": {"r²SCAN+rVV10": 1.6, "HSE06-D3(BJ)": 1.61, "rev-vdW-DF2": 1.59, "RPBE": 1.73, "ωB97M-V": 1.7}, "agreement": "The slab's 4 methods with dispersion span 0.11 eV, or 7% of r²SCAN+rVV10's value.", "zero_point_term_to_add_eV": {"r²SCAN+rVV10": -0.11}}, {"quantity": "largest rise", "definition": "Each method's own largest rise from one state to a later one, between the reactants and the products, among the states that it calculated. In r²SCAN+rVV10 it's from the adsorbed complex to the saddle.", "eV": {"r²SCAN+rVV10": 0.59, "HSE06-D3(BJ)": 0.67, "rev-vdW-DF2": 0.59, "RPBE": 0.78, "ωB97M-V": 0.74}, "agreement": "The slab's 4 methods with dispersion span 0.15 eV, or 25% of r²SCAN+rVV10's value.", "zero_point_term_to_add_eV": {"r²SCAN+rVV10": -0.12}}, {"quantity": "adsorption energy", "definition": "The energy of the adsorbed complex less that of the reactants apart. It's negative where the gas binds, before it reacts. Only places near the reacting sites were searched.", "eV": {"r²SCAN+rVV10": -1.0, "HSE06-D3(BJ)": -1.04, "rev-vdW-DF2": -0.78, "RPBE": 0.14, "ωB97M-V": -0.98}, "agreement": "The slab's 4 methods with dispersion agree on the sign, and span 0.26 eV, or 26% of r²SCAN+rVV10's value. RPBE, without dispersion, has the opposite sign to r²SCAN+rVV10.", "zero_point_term_to_add_eV": {"r²SCAN+rVV10": 0.07}}, {"quantity": "reaction energy", "definition": "The energy of the products apart less that of the reactants apart. It's negative where the step releases energy. The surface after was relaxed from this path's end, and may not be in its lowest form.", "eV": {"r²SCAN+rVV10": -1.86, "HSE06-D3(BJ)": -1.84, "rev-vdW-DF2": -1.68, "RPBE": -1.05, "ωB97M-V": -1.78}, "agreement": "The slab's 4 methods with dispersion agree on the sign, and span 0.18 eV, or 10% of r²SCAN+rVV10's value. RPBE, without dispersion, has the same sign as r²SCAN+rVV10.", "zero_point_term_to_add_eV": {"r²SCAN+rVV10": 0.02}}, {"quantity": "reaction energy before anything leaves", "definition": "The energy of the path's end less that of the reactants apart.", "eV": {"r²SCAN+rVV10": -2.02, "HSE06-D3(BJ)": -1.98, "rev-vdW-DF2": -1.78, "RPBE": -0.95, "ωB97M-V": -1.94}, "agreement": "The slab's 4 methods with dispersion agree on the sign, and span 0.24 eV, or 12% of r²SCAN+rVV10's value. RPBE, without dispersion, has the same sign as r²SCAN+rVV10.", "zero_point_term_to_add_eV": {"r²SCAN+rVV10": 0.06}}, {"quantity": "desorption energy of what leaves", "definition": "The energy of the products apart less that of the path's end. It includes the surface's relaxation afterwards, and no barrier to it was searched for.", "eV": {"r²SCAN+rVV10": 0.15, "HSE06-D3(BJ)": 0.14, "rev-vdW-DF2": 0.11, "RPBE": -0.1, "ωB97M-V": 0.15}, "agreement": "The slab's 4 methods with dispersion agree on the sign, and span 0.04 eV, or 27% of r²SCAN+rVV10's value. RPBE, without dispersion, has the opposite sign to r²SCAN+rVV10.", "zero_point_term_to_add_eV": {"r²SCAN+rVV10": -0.04}}], "rate_constants": {"about": "log₁₀ of rates in s⁻¹ over one saddle at one site, by harmonic transition-state theory. Each takes its method's energies, and r²SCAN+rVV10's quantum vibrations of the atoms that the zero-point terms cover, with those under 50 cm⁻¹ raised to that. The spread is that of the methods with dispersion. It isn't the whole error, since tunnelling, other paths, anharmonic motion and the other atoms' entropy are left out. None is given where a barrier is too low for the theory, or from a molecule that the method binds by under 3kT. They haven't been checked against measurements, and aren't rates of growth or etching.", "tables": [{"of": "From the gas over the saddle. It's for a free site and an ideal gas at 1 Torr, and holds while adsorbed molecules mostly desorb again. None is given where they would mostly fill the site.", "rates": [{"celsius": 100, "log10_per_second": {"r²SCAN+rVV10": null, "HSE06-D3(BJ)": null, "rev-vdW-DF2": 2.3, "RPBE": -10.9, "ωB97M-V": 2.9}}, {"celsius": 200, "log10_per_second": {"r²SCAN+rVV10": 4.1, "HSE06-D3(BJ)": 3.5, "rev-vdW-DF2": 1.7, "RPBE": -8.7, "ωB97M-V": 2.1}, "spread_in_decades": 2.4}, {"celsius": 300, "log10_per_second": {"r²SCAN+rVV10": 3.3, "HSE06-D3(BJ)": 2.8, "rev-vdW-DF2": 1.3, "RPBE": -7.3, "ωB97M-V": 1.7}, "spread_in_decades": 2.0}, {"celsius": 400, "log10_per_second": {"r²SCAN+rVV10": 2.7, "HSE06-D3(BJ)": 2.3, "rev-vdW-DF2": 1.0, "RPBE": -6.3, "ωB97M-V": 1.3}, "spread_in_decades": 1.7}]}, {"of": "From the adsorbed complex over the saddle. The molecule can desorb instead, so this doesn't rank gases by how readily they react.", "rates": [{"celsius": 100, "log10_per_second": {"r²SCAN+rVV10": 6.4, "HSE06-D3(BJ)": 5.2, "rev-vdW-DF2": 6.4, "RPBE": null, "ωB97M-V": 4.2}, "spread_in_decades": 2.2}, {"celsius": 200, "log10_per_second": {"r²SCAN+rVV10": 7.7, "HSE06-D3(BJ)": 6.9, "rev-vdW-DF2": 7.7, "RPBE": null, "ωB97M-V": 6.1}, "spread_in_decades": 1.6}, {"celsius": 300, "log10_per_second": {"r²SCAN+rVV10": 8.6, "HSE06-D3(BJ)": 7.9, "rev-vdW-DF2": 8.6, "RPBE": null, "ωB97M-V": 7.3}, "spread_in_decades": 1.3}, {"celsius": 400, "log10_per_second": {"r²SCAN+rVV10": 9.3, "HSE06-D3(BJ)": 8.7, "rev-vdW-DF2": 9.3, "RPBE": null, "ωB97M-V": 8.1}, "spread_in_decades": 1.2}]}, {"of": "Backwards from the path's end over the saddle. The molecule can desorb instead, so this doesn't rank gases by how readily they react.", "rates": [{"celsius": 100, "log10_per_second": {"r²SCAN+rVV10": -9.1, "HSE06-D3(BJ)": -9.3, "rev-vdW-DF2": null, "RPBE": null, "ωB97M-V": -10.6}}]}]}, "notes": ["A separate search over sites and conformers found no product of this equation alone that lies more than 0.05 eV below this path's."], "states": {"about": "All of these are r²SCAN+rVV10's, unless a key names another method. An atom's number is its place in the cell, and a bonded neighbour is any atom within about 1.3 times the sum of the covalent radii, which at a saddle can be a mere contact. Energies count from the surface before the step, with any arriving gas far away. An imaginary wavenumber is from DFT's curvature along a direction that the optimiser's model gave, so its size is a lower limit. Stiff vibrations are the harmonic ones above 1300 cm⁻¹, of the atoms around the reacting bonds alone. A slab's gap and edges are those of the whole thin slab at its k-points, surface states and underside included, so they aren't the material's own. Where a molecule has no bound empty level, its LUMO is a state of its box. The dipole is the whole cell's, and is positive where its positive end is on top.", "in_order": [{"state": "the surface before the step", "is": "a minimum", "lengths_Å": {"O101–H102": 0.96, "H98–O101": 2.34, "O97–H98": 0.96}, "stiff_vibrations_per_cm": [3787, 3794], "bonded_neighbours_Å": {"O97": "H98 0.96, Al85 1.73", "H98": "O97 0.96", "O101": "H102 0.96, Al87 1.73", "H102": "O101 0.96"}, "bader_charges_e": {"O97": -1.45, "H98": 0.6, "O101": -1.45, "H102": 0.6}, "gap_eV": {"r²SCAN+rVV10": 5.09, "HSE06-D3(BJ)": 5.85}, "band_edges_from_the_vacuum_eV": {"r²SCAN+rVV10": {"highest_filled": -6.92, "lowest_empty": -1.84}, "HSE06-D3(BJ)": {"highest_filled": -7.52, "lowest_empty": -1.67}}, "dipole_e_Å": 0.0}, {"state": "the arriving gas", "is": "a molecule of InC₃H₉", "lengths_Å": {"In133–C134": 2.17}, "bonded_neighbours_Å": {"In133": "C134 2.17, C138 2.17, C142 2.17", "C134": "H137 1.09, H136 1.09, H135 1.09, In133 2.17"}, "bader_charges_e": {"In133": 1.23, "C134": -0.38}, "homo_lumo_gap_eV": {"r²SCAN+rVV10": 4.75, "HSE06-D3(BJ)": 5.39}}, {"state": "the adsorbed complex", "is": "a minimum off the path, the lowest that was found with the gas whole, which may lie at another site", "energy_eV": -1.0, "lengths_Å": {"In133–C134": 2.19, "In133–O97": 2.33, "In133–H98": 2.67}, "bonded_neighbours_Å": {"O97": "H98 0.98, Al85 1.76, In133 2.33", "H98": "O97 0.98", "In133": "C138 2.17, C134 2.19, C142 2.21, O97 2.33", "C134": "H135 1.09, H136 1.09, H137 1.09, In133 2.19"}, "bader_charges_e": {"O97": -1.47, "H98": 0.63, "In133": 1.32, "C134": -0.38, "sum over the atoms from the gas": -0.03}, "gap_eV": {"r²SCAN+rVV10": 3.69, "HSE06-D3(BJ)": 4.4}, "dipole_e_Å": -0.22}, {"state": "the path's start", "is": "a minimum", "energy_eV": -0.91, "lengths_Å": {"H102–C134": 2.71, "In133–O97": 3.15, "O101–H102": 0.98, "In133–C134": 2.19, "H98–O101": 4.06, "O97–H98": 0.96}, "other_bonds_since_the_reactants": "O101–In133 formed"}, {"state": "the saddle", "is": "a saddle", "energy_eV": -0.42, "lengths_Å": {"H102–C134": 1.56, "In133–O97": 2.49, "O101–H102": 1.11, "In133–C134": 2.51, "H98–O101": 3.98, "O97–H98": 0.97}, "angles_deg": {"O101–H102–C134": 167, "In133–C134–H102": 58, "C134–In133–O97": 146, "H98–O97–In133": 111}, "imaginary_wavenumber_per_cm": 566, "bonded_neighbours_Å": {"O97": "H98 0.97, Al85 1.75, In133 2.49", "H98": "O97 0.97", "O101": "H102 1.11, Al87 1.72, In133 2.29", "H102": "O101 1.11, In133 2.13", "In133": "H102 2.13, C138 2.15, C142 2.15, C134 2.51, O101 2.29, O97 2.49", "C134": "H137 1.10, H136 1.10, H135 1.10, In133 2.51"}, "bader_charges_e": {"O97": -1.46, "H98": 0.61, "O101": -1.5, "H102": 0.53, "In133": 1.44, "C134": -0.45}, "gap_eV": {"r²SCAN+rVV10": 3.45, "HSE06-D3(BJ)": 4.18}, "dipole_e_Å": -0.11}, {"state": "the path's end", "is": "a minimum", "energy_eV": -2.02, "lengths_Å": {"H102–C134": 1.09, "In133–O97": 2.33, "O101–H102": 2.98, "In133–C134": 3.45, "H98–O101": 4.12, "O97–H98": 0.97}, "bonded_neighbours_Å": {"O97": "H98 0.97, Al85 1.77, In133 2.33", "H98": "O97 0.97", "O101": "Al87 1.70, In133 2.07", "H102": "C134 1.09", "In133": "O101 2.07, O97 2.33, C138 2.15, C142 2.16", "C134": "H137 1.09, H136 1.09, H135 1.09, H102 1.09"}, "bader_charges_e": {"O97": -1.46, "H98": 0.62, "O101": -1.54, "H102": 0.0, "In133": 1.47, "C134": 0.0}, "gap_eV": {"r²SCAN+rVV10": 4.22, "HSE06-D3(BJ)": 4.99}, "dipole_e_Å": 0.08, "other_bonds_since_the_reactants": "O101–In133 formed"}, {"state": "the surface after the step", "is": "a minimum", "lengths_Å": {"In133–O97": 2.32, "H98–O101": 4.13, "O97–H98": 0.98}, "bonded_neighbours_Å": {"O97": "H98 0.98, Al85 1.77, In133 2.32", "H98": "O97 0.98", "O101": "Al87 1.70, In133 2.07", "In133": "O101 2.07, O97 2.32, C138 2.15, C142 2.16"}, "bader_charges_e": {"O97": -1.46, "H98": 0.63, "O101": -1.54, "In133": 1.46}, "gap_eV": {"r²SCAN+rVV10": 4.23, "HSE06-D3(BJ)": 4.99}, "band_edges_from_the_vacuum_eV": {"r²SCAN+rVV10": {"highest_filled": -6.0, "lowest_empty": -1.77}, "HSE06-D3(BJ)": {"highest_filled": -6.58, "lowest_empty": -1.59}}, "dipole_e_Å": 0.05, "other_bonds_since_the_reactants": "O101–In133 formed"}, {"state": "the leaving gas", "is": "a molecule of CH₄", "lengths_Å": {"H102–C134": 1.09}, "bonded_neighbours_Å": {"H102": "C134 1.09", "C134": "H136 1.09, H135 1.09, H137 1.09, H102 1.09"}, "bader_charges_e": {"H102": -0.01, "C134": 0.02}, "homo_lumo_gap_eV": {"r²SCAN+rVV10": 9.74, "HSE06-D3(BJ)": 10.18}}]}, "structures": {"about": "Positions in Å of the reacting groups and the atoms that hold them, with the vacuum along +z. The slab is periodic in its plane, so two bonded atoms may be printed a cell apart. The minima and saddles are r²SCAN+rVV10's.", "the path's start": "Al85 -2.14 7.28 17.17; Al87 0.61 8.76 17.17; O97 -1.81 6.73 18.76; H98 -2.54 6.41 19.30; O101 1.02 8.30 18.82; H102 1.86 8.72 19.09; In133 0.41 7.39 20.90; C134 2.35 8.06 21.68; H135 2.47 7.76 22.72; H136 2.45 9.15 21.63; H137 3.18 7.61 21.12; C138 0.47 5.22 20.47; H139 0.89 5.09 19.47; H140 -0.53 4.78 20.49; H141 1.11 4.70 21.19; C142 -1.38 8.52 21.37; H143 -1.28 9.06 22.31; H144 -1.54 9.25 20.57; H145 -2.27 7.89 21.43", "the saddle": "Al85 -2.14 7.29 17.15; Al87 0.60 8.75 17.17; O97 -1.92 6.74 18.80; H98 -2.71 6.30 19.17; O101 0.80 8.15 18.77; H102 1.24 8.54 19.70; In133 -0.47 7.64 20.61; C134 1.61 8.92 21.17; H135 1.25 8.80 22.20; H136 1.70 10.01 21.05; H137 2.62 8.48 21.19; C138 0.09 5.62 21.09; H139 0.60 5.19 20.22; H140 -0.78 5.00 21.31; H141 0.78 5.59 21.94; C142 -1.91 9.20 20.90; H143 -1.69 9.78 21.80; H144 -1.87 9.88 20.05; H145 -2.92 8.81 20.98", "the path's end": "Al85 -2.14 7.30 17.13; Al87 0.62 8.74 17.20; O97 -1.93 6.80 18.81; H98 -2.71 6.34 19.18; O101 0.95 8.21 18.78; H102 2.47 8.27 21.35; In133 -0.36 7.67 20.30; C134 2.26 9.10 22.03; H135 1.40 8.87 22.65; H136 2.05 10.00 21.44; H137 3.13 9.27 22.66; C138 0.29 5.76 21.05; H139 0.69 5.17 20.22; H140 -0.53 5.21 21.50; H141 1.08 5.88 21.79; C142 -1.37 9.48 20.90; H143 -0.65 10.30 20.90; H144 -2.17 9.72 20.20; H145 -1.80 9.41 21.90"}, "run_times": ["search for the step's paths with the learned potential PET-MAD and D3(BJ) (145 atoms): 5,229 s on 16 vCPUs (AMD EPYC).", "first guesses at the step's saddles with the learned potential PET-MAD and D3(BJ) (145 atoms): 555 s on 16 vCPUs (AMD EPYC).", "searches for saddles and their ends with a learned potential, and not DFT, 3 runs (145 atoms): 37 to 194 s each on one shared H100.", "turning groups about their bonds, with no energies: 4 s on 4 vCPUs (Intel Xeon).", "relaxations with a learned potential, and not DFT, 2 runs (140 to 145 atoms): 33 to 48 s each on one shared H100.", "checks of the proposed structures with the learned potential PET-MAD and D3(BJ), 2 runs (145 atoms): 44 to 983 s each on 8 vCPUs (AMD EPYC).", "r²SCAN+rVV10 relaxation in our DFT code, with the learned potential PET-MAD choosing the steps, 10 runs (132 to 145 atoms): 31 to 133 s each on 16 vCPUs (AMD EPYC).", "r²SCAN+rVV10 single point in our DFT code, with a search for lower electronic states, 13 runs (132 to 145 atoms): 45 to 81 s each on 16 vCPUs (AMD EPYC, AMD EPYC 9755, Intel Xeon).", "r²SCAN+rVV10 relaxation of a molecule in our DFT code, with the learned potential PET-MAD choosing the steps, 3 runs (5 to 13 atoms): 21 to 48 s each on 8 vCPUs (AMD EPYC, Intel Xeon).", "r²SCAN+rVV10 single point of a molecule in our DFT code, with a search for lower electronic states, 3 runs (5 to 13 atoms): 19 to 29 s each on 8 vCPUs (AMD EPYC, AMD EPYC 9755).", "r²SCAN+rVV10 search for saddles and their ends in our DFT code, with the learned potential PET-MAD choosing the steps (145 atoms): 1,272 s on 16 vCPUs (AMD EPYC).", "search for the lowest product with the learned potential PET-MAD and D3(BJ) (145 atoms): 578 s on 16 vCPUs (AMD EPYC).", "rev-vdW-DF2 single point of a molecule in our DFT code, with a search for lower electronic states, 2 runs (5 to 13 atoms): 17 to 50 s each on 8 vCPUs (AMD EPYC, Intel Xeon).", "RPBE single point of a molecule in our DFT code, with a search for lower electronic states, 2 runs (5 to 13 atoms): 7 to 12 s each on 8 vCPUs (AMD EPYC).", "HSE06-D3(BJ) single point of a molecule in our DFT code, with a search for lower electronic states, 2 runs (5 to 13 atoms): 14 to 27 s each on 8 vCPUs (AMD EPYC).", "ωB97M-V single point of a molecule in our DFT code, with a search for lower electronic states, 2 runs (5 to 13 atoms): 47 to 71 s each on 8 vCPUs (AMD EPYC).", "rev-vdW-DF2 single point in our DFT code, with a search for lower electronic states (132 atoms): 63 s on 16 vCPUs (AMD EPYC).", "RPBE single point in our DFT code, with a search for lower electronic states (132 atoms): 27 s on 16 vCPUs (AMD EPYC).", "HSE06-D3(BJ) single point in our DFT code, with a search for lower electronic states (132 atoms): 15 s on one H200.", "ωB97M-V single point in our DFT code, with a search for lower electronic states (132 atoms): 26 s on one H200.", "rev-vdW-DF2 single points on 4 structures in our DFT code, with a search for lower electronic states (145 atoms): 193 s on 16 vCPUs (AMD EPYC).", "RPBE single points on 4 structures in our DFT code, with a search for lower electronic states (145 atoms): 109 s on 16 vCPUs (AMD EPYC).", "HSE06-D3(BJ) single points on 4 structures in our DFT code, with a search for lower electronic states (145 atoms): 54 s on one H100.", "ωB97M-V single points on 4 structures in our DFT code, with a search for lower electronic states (145 atoms): 103 s on one H100.", "r²SCAN+rVV10 force constants by finite differences in our DFT code, 5 runs (132 to 145 atoms): 238 to 1,435 s each on 16 vCPUs (AMD EPYC, Intel Xeon).", "r²SCAN+rVV10 force constants by finite differences in our DFT code, 2 runs (5 to 13 atoms): 91 to 747 s each on 8 vCPUs (AMD EPYC, Intel Xeon)."]}